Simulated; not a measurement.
{"formula": "Mn3Ge", "space_group": "I4/mmm", "property": "shifts of the vibrations at Γ with pressure", "method": {"name": "harmonic modes at Γ, from force constants by displacements in r²SCAN, in cells with 2% less and more volume, with the shape and atoms relaxed, in the same magnetic order", "program": "The DFT code, with our own scripts for the modes and their slopes", "known_error": "In our only test on a metal, Sb, the slope was nearly twice the measured one, while in 14 insulators without moments, half of 62 measured slopes, all under 10 cm⁻¹ per GPa, were met within 0.4."}, "notes": ["A Grüneisen parameter is −d ln ν/d ln V, and a slope is that times the frequency over the bulk modulus, both at zero pressure and 0 K.", "In our tests on 20 non-magnetic metals in r²SCAN, 1.5 times the k-points along each axis changed the highest line's Grüneisen parameter by 3% or less in 18, and by 10 and 14% in the other two.", "In our tests, two codes' Grüneisen parameters differed by up to 0.15 for lines above 170 cm⁻¹, and mostly by up to 0.4 for those from 90 to 150, and none under 90 was compared.", "The k-points can move a metal's low modes far: in our tests a denser mesh raised one by half in one metal, and made a large imaginary one real in another.", "The remaining notes are on the crystal's structure and ground state.", "r²SCAN can give a metal moments that are too large, or that the real one lacks, and can choose the wrong order.", "r²SCAN's large moments on Mn made several metals' volumes over 5% too large in our tests."], "caution": "Some of these results are doubtful; see the notes after them.", "structure": {"cell": {"a": 3.754, "c": 7.286}, "sites": [["Mn", "2a", 0, 0, 0], ["Mn", "4d", 0, 0.5, 0.25], ["Ge", "2b", 0, 0, 0.5]], "relaxed_in": "r²SCAN", "starting_structure": "a calculated one from the Open Quantum Materials Database"}, "values": {"highest_mode_slope_cm-1_per_GPa": 4.1, "highest_mode_gruneisen_parameter": 1.76, "least_gruneisen_parameter_of_modes_from_50_cm-1": 1.11, "modes": [{"frequency_cm-1": 188, "symmetry": "A2u", "allowed_in": "infrared", "gruneisen_parameter": 1.46, "slope_cm-1_per_GPa": 2.3, "kinetic_energy_and_motion": "Ge 51%, Mn 49%"}, {"frequency_cm-1": 199, "symmetry": "Eu", "allowed_in": "infrared", "gruneisen_parameter": 1.64, "slope_cm-1_per_GPa": 2.7, "kinetic_energy_and_motion": "Mn 64%, Ge 36%"}, {"frequency_cm-1": 203, "symmetry": "B1g", "allowed_in": "Raman", "gruneisen_parameter": 1.11, "slope_cm-1_per_GPa": 1.9, "kinetic_energy_and_motion": "Mn 100%"}, {"frequency_cm-1": 241, "symmetry": "Eu", "allowed_in": "infrared", "gruneisen_parameter": 1.42, "slope_cm-1_per_GPa": 2.9, "kinetic_energy_and_motion": "Mn 66%, Ge 34%; stretches Mn–Ge"}, {"frequency_cm-1": 264, "symmetry": "Eg", "allowed_in": "Raman", "gruneisen_parameter": 1.42, "slope_cm-1_per_GPa": 3.1, "kinetic_energy_and_motion": "Mn 100%"}, {"frequency_cm-1": 278, "symmetry": "A2u", "allowed_in": "infrared", "gruneisen_parameter": 1.76, "slope_cm-1_per_GPa": 4.1, "kinetic_energy_and_motion": "Mn 82%, Ge 18%; stretches Mn–Ge"}], "bulk_modulus_GPa": 120, "percent_change_of_axes_for_1_percent_of_volume": {"a": 0.26, "c": 0.48}}, "measured": ["Measured on Mn3Ge (hexagonal kagome, antiferromagnetic, P63/mmc): bulk modulus 65.9 GPa (single crystal, 300 K, resonant ultrasound spectroscopy).", "Measured on Mn3Ge (hexagonal, P63/mmc): bulk modulus 66 GPa (resonant ultrasound spectroscopy)."], "ground_state": {"method": "r²SCAN", "program": "dft", "energy_above_hull_meV_per_atom": 0, "magnetic_order": "ferrimagnetic"}, "notes_on_the_results": {"notes": ["If it's really a metal, free electrons largely hide the infrared lines.", "A separate calculation of its harmonic spectrum, by frozen waves, found no imaginary mode at its own wavevectors."]}, "run_times": {"this_property": ["r²SCAN relaxation in a fixed cell, 5 runs (4 atoms, 4,500 k-points, spin-polarised, 1 step): 10 to 11 s each on 16 vCPUs (AMD EPYC), summing to 52 s.", "r²SCAN finite-difference Γ-point phonons with their ground state, 3 runs (4 atoms, 3,888 k-points, spin-polarised): 3.6 to 4.0 min each on 16 vCPUs (AMD EPYC), summing to 12 min.", "Together these used 3.3 vCPU-hours."]}}